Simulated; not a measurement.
{"material": "amorphous C₅₅Si₄₅ at 2.660 g/cm³", "family": "covalent amorphous films", "design": {"base": "Si", "second": "C", "second_percent": 55, "third": null, "third_percent": 0, "fourth": null, "fourth_percent": 0, "packing": 101}, "nominal_atomic_percent": {"C": 55.0, "Si": 45.0}, "method": "One cell of this glass, which learned potentials quenched from the melt and DFT then relaxed. One cell's values scatter about the glass's. Springs hindered gas molecules from forming while it was hot, and where there is Si they also hinder any O from bonding to C or H. The density is an input. So fast a quench leaves far more dangling bonds than a real film has, and the composition may really crystallise or unmix. VASP then calculated the cells in r²SCAN+rVV10 at one k-point, without spin. A cell counts as relaxed if no force is over 0.15 eV/Å. A learned potential proposes how the ions follow a strain or a field, and directions in which it slides are pinned. That can leave one cell's modulus a fifth too high. The moduli are Voigt's averages, an upper bound. Neighbours are counted within 0.4 Å of the sum of their covalent radii but not across four-membered rings, and their means are over the atoms other than hydrogen. The mean bond length averages each kind of bond's median, and leaves out bonds to hydrogen. The formation energy is from the elements' crystals and molecules, whose runs had their own cutoff and k-meshes, with no correction. The electrons' responses are plain r²SCAN's. The spectrum is of independent electrons on a finer mesh, with the empty bands raised by HSE06's shift. The index is at 633 nm, from ε∞ in a finite field, with that spectrum's dispersion. A defect's absorption can pull a cell's index below √ε∞.", "check_against_measurements": {"summary": "Against measurements on deposited films, at their measured densities, this method's mean error, and its root-mean-square error in a change, were: Young's modulus 15% high and 31% (9 cases, and 4 with no value); index 31% high and 76% (10 cases, and 7 with no value); dielectric constant κ 4% low and 23% (13 cases, and 1 with no value). Over amorphous materials of all sorts, they were 1% high and 2% for 50 bond lengths, and 1% high and 13% for 53 coordination numbers. The index did no better than predicting no change. No formation energy or thermal conductivity was compared.", "properties": {"Young's modulus": {"bar": "missed, with an error in a change of 31%, against a bar of 22% and 143% for predicting no change", "least_change_taken_as_resolved": "37%"}, "dielectric constant κ": {"bar": "missed, with an error in a change of 23%, against a bar of 15% and 40% for predicting no change", "least_change_taken_as_resolved": "27%"}, "mean bond length": {"bar": "missed, with an error in a change of 2.7% among films, against a bar of 2% and 22% for predicting no change", "least_change_taken_as_resolved": "4%"}, "mean coordination number": {"bar": "missed, with an error in a change of 13% (15% among films), against a bar of 10% and 69% for predicting no change", "least_change_taken_as_resolved": "17%"}}, "failed": {"refractive index": "an error in a change of 76%, against a bar of 3.5% and 18% for predicting no change"}}, "atoms_in_the_cell": {"C": 55, "Si": 45}, "density_g_per_cm3": 2.66, "youngs_modulus_gpa": 257.372, "mean_coordination": 3.82, "mean_bond_length_angstrom": 1.9, "formation_energy_ev_per_atom": 0.282, "pressure_gpa": -12.082, "bulk_modulus_gpa": 123.833, "shear_modulus_gpa": 111.551, "hse06_gap_between_levels_at_gamma_ev": 0.114, "failures": ["It gave no response to a field. Its gap in r²SCAN is under 0.25 eV, which is too narrow for a finite field."], "structure_from_the_learned_potential": {"cubic_cell_side_angstrom": 10.631, "positions_angstrom": {"C": [[4.539, 6.008, 3.321], [6.486, 3.194, 10.156], [1.067, 3.488, 0.408], [7.158, 10.082, 9.371], [7.048, 4.219, 2.418], [2.309, 9.046, 9.698], [8.412, 1.529, 3.685], [7.198, 3.482, 5.33], [6.633, 0.675, 6.337], [1.139, 3.052, 7.773], [9.07, 4.275, 8.598], [9.038, 8.92, 5.98], [7.47, 6.577, 4.528], [3.576, 3.739, 9.865], [4.314, 6.971, 9.917], [6.461, 0.994, 1.526], [3.416, 7.715, 5.507], [5.972, 8.416, 6.777], [1.118, 10.104, 7.094], [9.434, 7.235, 8.283], [9.563, 9.181, 0.717], [9.899, 1.055, 9.365], [1.917, 2.799, 4.628], [3.075, 4.965, 6.274], [0.685, 6.863, 6.139], [9.501, 7.57, 3.086], [2.38, 6.566, 2.28], [9.568, 2.085, 6.45], [3.907, 6.596, 2.255], [3.851, 0.582, 3.706], [6.722, 7.165, 1.525], [6.049, 4.189, 5.207], [4.665, 9.513, 1.063], [8.231, 6.868, 7.784], [6.612, 4.748, 10.175], [4.41, 0.653, 9.504], [1.178, 1.397, 4.389], [9.852, 4.36, 3.286], [3.257, 7.729, 7.091], [4.179, 3.066, 2.043], [9.386, 10.056, 1.75], [1.247, 9.384, 3.906], [4.276, 2.632, 7.161], [3.788, 0.012, 5.175], [4.417, 10.511, 8.119], [9.463, 5.764, 0.566], [10.525, 5.554, 5.682], [9.108, 10.015, 5.009], [9.257, 2.458, 0.906], [1.837, 6.111, 3.625], [1.404, 5.893, 9.037], [1.974, 0.908, 1.088], [1.597, 7.019, 1.241], [6.264, 9.398, 3.826], [5.539, 5.442, 7.877]], "Si": [[2.781, 9.394, 8.009], [4.885, 7.246, 7.93], [2.837, 2.922, 0.854], [7.42, 0.105, 4.682], [4.837, 5.203, 9.675], [2.506, 3.21, 6.478], [3.146, 10.301, 0.079], [1.826, 10.486, 5.384], [9.892, 1.186, 4.837], [4.871, 8.942, 5.234], [10.417, 8.396, 7.02], [2.372, 7.29, 10.149], [3.55, 2.419, 3.558], [5.869, 10.611, 10.598], [4.718, 0.954, 6.553], [5.006, 7.615, 0.968], [10.095, 4.118, 1.371], [6.214, 5.353, 3.736], [6.269, 9.974, 7.757], [1.659, 7.694, 4.647], [9.29, 6.043, 4.201], [1.976, 0.323, 2.928], [10.141, 3.874, 7.05], [2.063, 6.303, 7.278], [3.36, 5.96, 4.741], [5.975, 2.868, 1.449], [7.471, 5.57, 1.017], [0.177, 1.257, 7.726], [10.076, 5.814, 9.371], [7.37, 5.289, 8.48], [0.312, 1.721, 0.307], [9.998, 9.289, 3.48], [4.838, 4.338, 6.632], [5.298, 10.452, 2.569], [8.529, 2.665, 9.716], [8.226, 3.386, 3.651], [7.398, 7.836, 3.069], [8.363, 1.092, 1.891], [4.674, 2.473, 9.095], [10.233, 7.328, 1.369], [0.827, 4.598, 4.236], [7.679, 2.2, 6.677], [7.601, 7.674, 6.181], [1.781, 4.069, 9.365], [8.891, 10.111, 9.781]]}}, "structure_relaxed_by_dft": {"cubic_cell_side_angstrom": 10.631, "positions_angstrom": {"C": [[4.518, 6.009, 3.31], [6.496, 3.187, 10.125], [1.062, 3.507, 0.412], [7.165, 10.097, 9.385], [7.049, 4.209, 2.396], [2.285, 9.068, 9.7], [8.415, 1.514, 3.714], [7.195, 3.533, 5.298], [6.629, 0.672, 6.351], [1.141, 3.048, 7.786], [9.044, 4.245, 8.596], [9.058, 8.89, 5.94], [7.467, 6.583, 4.537], [3.579, 3.744, 9.877], [4.305, 6.985, 9.908], [6.465, 0.983, 1.547], [3.425, 7.707, 5.498], [5.981, 8.42, 6.783], [1.12, 10.11, 7.105], [9.417, 7.253, 8.301], [9.576, 9.165, 0.731], [9.894, 1.061, 9.393], [1.924, 2.801, 4.628], [3.054, 4.97, 6.276], [0.68, 6.866, 6.132], [9.489, 7.563, 3.091], [2.36, 6.558, 2.27], [9.576, 2.089, 6.453], [3.869, 6.594, 2.242], [3.872, 0.582, 3.71], [6.711, 7.165, 1.533], [6.03, 4.233, 5.187], [4.654, 9.5, 1.075], [8.231, 6.847, 7.748], [6.628, 4.766, 10.181], [4.426, 0.664, 9.512], [1.183, 1.399, 4.38], [9.857, 4.358, 3.29], [3.26, 7.743, 7.086], [4.189, 3.093, 2.069], [9.39, 10.06, 1.766], [1.255, 9.382, 3.897], [4.28, 2.639, 7.152], [3.792, 0.0, 5.189], [4.423, 10.507, 8.131], [9.45, 5.76, 0.577], [10.523, 5.535, 5.694], [9.095, 9.99, 5.032], [9.264, 2.468, 0.948], [1.819, 6.109, 3.614], [1.388, 5.9, 9.031], [1.988, 0.94, 1.092], [1.571, 7.033, 1.236], [6.259, 9.378, 3.835], [5.537, 5.445, 7.88]], "Si": [[2.787, 9.409, 7.995], [4.887, 7.258, 7.946], [2.835, 2.961, 0.869], [7.397, 0.058, 4.652], [4.843, 5.204, 9.677], [2.499, 3.212, 6.481], [3.158, 10.321, 0.095], [1.826, 10.48, 5.382], [9.931, 1.178, 4.82], [4.864, 8.936, 5.247], [10.462, 8.371, 7.039], [2.362, 7.29, 10.153], [3.571, 2.415, 3.57], [5.868, 10.59, 10.617], [4.702, 0.956, 6.56], [4.976, 7.605, 0.991], [10.104, 4.136, 1.381], [6.205, 5.372, 3.687], [6.266, 9.97, 7.784], [1.658, 7.684, 4.637], [9.301, 6.032, 4.205], [1.99, 0.328, 2.918], [10.151, 3.879, 7.062], [2.065, 6.313, 7.275], [3.351, 5.947, 4.732], [5.978, 2.855, 1.437], [7.485, 5.572, 1.017], [0.186, 1.262, 7.754], [10.048, 5.829, 9.381], [7.366, 5.298, 8.482], [0.324, 1.733, 0.326], [10.026, 9.271, 3.461], [4.823, 4.355, 6.625], [5.292, 10.44, 2.575], [8.557, 2.674, 9.795], [8.23, 3.396, 3.625], [7.392, 7.83, 3.079], [8.352, 1.088, 1.902], [4.699, 2.486, 9.102], [10.235, 7.315, 1.362], [0.84, 4.583, 4.246], [7.718, 2.133, 6.367], [7.57, 7.625, 6.161], [1.789, 4.077, 9.366], [8.892, 10.122, 9.834]]}}, "run_times": ["melt and quenches on learned NEPs in LAMMPS, and an anneal on PET-MAD-S 1.6, 6 runs (100 atoms): 4,954 to 5,126 s each on 4 vCPUs (AMD EPYC).", "r²SCAN+rVV10 relaxation in VASP, 5 runs (100 atoms): 253 to 1,039 s each on 16 vCPUs (AMD EPYC, Intel Xeon).", "r²SCAN response to a field in VASP, 3 runs (100 atoms): 652 to 1,876 s each on 16 vCPUs (AMD EPYC, Intel Xeon).", "r²SCAN+rVV10 force constants in VASP, 3 runs (100 atoms): 377 to 487 s each on 16 vCPUs (AMD EPYC, Intel Xeon).", "r²SCAN+rVV10 elastic constants in VASP, 5 runs (100 atoms): 421 to 759 s each on 16 vCPUs (AMD EPYC, Intel Xeon).", "HSE06 levels in VASP, 4 runs (100 atoms): 78 to 655 s each on 16 vCPUs (AMD EPYC, Intel Xeon).", "r²SCAN optical spectrum in VASP, 4 runs (100 atoms): 250 to 779 s each on 16 vCPUs (AMD EPYC, Intel Xeon).", "r²SCAN response to a field in VASP, with no result: 142 s on 16 vCPUs (AMD EPYC)."]}